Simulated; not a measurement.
{"formula": "Tl2CdFeF6", "space_group": "Immm", "property": "effective masses", "method": {"name": "r²SCAN+U without spin–orbit coupling or phonons, as the bare bands' conductivity masses, averaged over each edge's carriers at 300 K", "program": "The DFT code and BoltzTraP2 26.3.1"}, "notes": ["A carrier's mass is the harmonic mean over directions.", "The distance to the next band is the least at one k-point, among the states within 0.1 eV of the edge.", "The masses are averaged over magnetic domains.", "Spin–orbit coupling on its heavy atoms can change the masses markedly.", "The moments are held in their order, which a real crystal may have lost at 300 K. Another order, even of nearly the same energy, can halve or double a heavy mass.", "Values are capped at 50 mₑ. A heavier mass is only rough, and the interpolation's noise can make it far too light.", "These masses can depend strongly on the U, and with the same U two codes differed by a quarter in one of our tests. Real carriers in such a crystal may hop as small polarons, which are left out.", "The remaining notes are on the crystal's structure and ground state.", "In our tests on five chlorides and bromides, the gap in r²SCAN with a U was up to 1.5 eV too narrow. We have tested no fluoride, whose gap may be several eV too narrow.", "With spin–orbit coupling a gap in r²SCAN+U is usually too narrow, so it needn't be nearer the real one than the gap without.", "r²SCAN+U can choose the wrong magnetic order, or give one to a crystal that really has none."], "caution": "Some of these results are doubtful; see the notes after them.", "structure": {"cell": {"a": 5.997, "b": 6.1, "c": 8.638}, "sites": [["Tl", "4i", 0, 0, 0.2507], ["Cd", "2b", 0, 0.5, 0.5], ["Fe", "2d", 0.5, 0, 0.5], ["F", "4j", 0.5, 0, 0.2561], ["F", "8n", 0.2363, 0.2561, 0]], "relaxed_in": "r²SCAN+U (U = 2.5 eV on Fe)", "starting_structure": "a calculated one from the Alexandria database"}, "values": {"electron_mass_mₑ": 0.57, "electron_masses_by_direction_mₑ": {"along c": 0.53, "along a": 0.58, "along b": 0.59}, "electron_density_of_states_mass_mₑ": 0.59, "effective_density_of_conduction_states_at_300_K_per_cm3": 1.1e+19, "distance_to_the_next_conduction_band_of_its_spin_eV": 0.17, "hole_mass_mₑ": "over 50", "hole_masses_by_direction_mₑ": {"along c": "over 50", "along b": "over 50", "along a": "over 50"}, "hole_density_of_states_mass_mₑ": 22, "effective_density_of_valence_states_at_300_K_per_cm3": 2.6e+21, "distance_to_the_next_valence_band_of_its_spin_eV": 1.5}, "ground_state": {"method": "r²SCAN+U", "program": "dft", "energy_above_hull_meV_per_atom": 0, "magnetic_order": "antiferromagnetic"}, "notes_on_the_results": {"notes": ["Holes: 86 mₑ along c, 210 along b and 210 along a, with a harmonic mean of 140. Their density-of-states mass, with all bands and valleys, is 22.0 mₑ. At the edge's own wavevector, the next band of its spin lies 1.80 eV lower. Among the states within 0.1 eV of the edge, that vertical distance falls to about 1.50 eV.", "The magnetic cell is twice as large as the crystal's primitive cell. That folds the bands, so the next band can be the same one, brought from another wavevector."], "on_the_method": {"known_error": "We have no test on magnets or on bands as narrow as its holes', whose masses depend strongly on the functional and the U, and whose real carriers often hop as small polarons."}}, "run_times": {"this_property": ["r²SCAN+U single point with band energies, 6 runs (20 atoms, 180 k-points, spin-polarised): from 55 s (bands at 57 k-points) to 2.6 min (bands at 320 k-points) on 16 vCPUs (Intel Xeon), summing to 9.5 min.", "BoltzTraP2, band interpolation and Boltzmann transport (20 atoms, 6 bands, 533 irreducible k-points): 19 s on 4 vCPUs (Intel Xeon).", "Together these used 2.5 vCPU-hours."]}}